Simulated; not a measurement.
{"formula": "Si3N4", "space_group": "P6_3/m", "property": "doping limits", "method": {"name": "r²SCAN supercells of the charged native defects, at one k-point, corrected for their size, and set against HSE06's band edges, with the energies of some that come near setting a limit from a larger supercell of 168 atoms", "program": "VASP 6.6.1, with our DFT code for the band edges and the permittivity, and pydefect 0.10.1 for the correction", "known_error": "Where two crystals' limits differed by 0.75 eV or more, the one with the lower value had reached the higher measured carrier density in 26 of 26 p-type pairs, mostly against three oxides, and 36 of 47 n-type ones, and in wide gaps the limits can be too hopeful by 0.7 eV or more."}, "notes": ["The limits are from vacancies of Si and N; interstitial Si and N; the antisites N on Si and Si on N. Net charges are in brackets, with any spin. With its electrons paired, each is taken at its usual charges, or, if it has none, at growing charges of both signs, up to one that is too great for it, and beyond 4 only as far as its ions' full charges lead. Unpaired electrons are tried where one of those states has a level for them. A listed state needn't be the defect's stable one anywhere in the gap, and at a high charge may include carriers that the host traps beside it. The supercell has 84 atoms, and its images lie 9.6 Å apart. There, at one mean-value k-point, away from Γ, VASP relaxed 92 defect structures with PBEsol, and then, with r²SCAN, each defect's best at each charge that it held. A relaxation stops, often at its first step in the second functional, once it is predicted to gain under 4 meV more in the first or 8 meV in the second, and that gain is counted. One that runs out of steps may have up to 50 meV left. The size correction (after Kumagai and Oba) uses a static permittivity of 7.7.", "A limit is the Fermi level at which the first of these native defects costs nothing, and says nothing of whether a dopant dissolves or is shallow.", "The remaining notes are on the crystal's structure and ground state.", "The gap in r²SCAN is typically 20 to 30% too narrow, by our tests."], "caution": "Some of these results are doubtful; see the notes after them.", "structure": {"cell": {"a": 7.606, "c": 2.906}, "sites": [["Si", "6h", 0.1755, 0.4061, 0.25], ["N", "2c", "1/3", "2/3", 0.25], ["N", "6h", 0.3303, 0.2991, 0.25]], "relaxed_in": "r²SCAN", "starting_structure": "a measured one from the Crystallography Open Database"}, "values": {"host_band_gap_eV": 5.77, "p_type_limit_above_valence_band_eV": -0.98, "n_type_limit_below_conduction_band_eV": 0.48, "growth_for_these_limits": "the best for each doping", "are_only_lower_bounds": true}, "ground_state": {"method": "r²SCAN", "program": "our DFT code", "energy_above_hull_meV_per_atom": 0, "magnetic_order": "none"}, "notes_on_the_results": {"notes": ["Aligned by the mean electrostatic potential, HSE06's valence-band top lies 0.68 eV below r²SCAN's, and its conduction-band bottom 0.11 eV above r²SCAN's, whose gap is 4.98 eV with the supercell's settings. The chemical potentials are bounded by the crystal's competing phases, calculated in our DFT code with r²SCAN at 0 K, and by N₂ at 1000 K and 1 bar, with free energies from CODATA and the NIST-JANAF tables. Any lower form of its own formula is ignored.", "With r²SCAN, VASP also relaxed the defects that come within 0.2 eV of setting a limit in a larger supercell, of 168 atoms whose images lie 13.2 Å apart, and corrected them likewise. That changed their energies by +0.23 eV for interstitial Si (4+), −0.12 eV for interstitial Si (3+, spin 1/2), +0.17 eV for Si on N (5+), +0.14 eV for Si on N (4+, spin 1/2) and +0.06 eV for the Si vacancy (4−). The results include those changes, while the structures and the other defects' energies are the first cell's. The first cell alone gave a p-type limit of −0.94 eV and an n-type limit of 0.50 eV. In our tests, doubling the cell once more moved such defects' pinning levels by 0.03 eV on average, either way, and by 0.16 at most.", "p-type limit: −0.98 eV, counted from the valence-band top into the gap, and so inside the band. Only with the Fermi level there would interstitial Si (3+, spin 1/2) cost nothing. This is in the growth that favours p-type doping most, with chemical potentials, counted from the elements at 0 K, of −1.62 eV for Si and −1.03 eV for N, in equilibrium with N₂ gas at 1000 K and 1 bar.", "In that growth, with the Fermi level at the valence-band top, the formation energies, in the order in which the donors would pin it, are 2.93 eV for interstitial Si (3+, spin 1/2), 4.01 eV for interstitial Si (4+), 5.52 eV for Si on N (5+), 4.79 eV for Si on N (4+, spin 1/2), 4.27 eV for Si on N (3+), 4.97 eV for interstitial N (3+), 1.88 eV for the N vacancy (+), 4.47 eV for Si on N (2+, spin 1/2), 4.63 eV for interstitial N (2+, spin 1/2), 4.87 eV for Si on N (+), 5.01 eV for interstitial N (+) and 8.79 eV for N on Si (+). Where a defect costs more at a greater charge, by these energies it never takes that charge with the Fermi level in the gap. Interstitial Si (3+, spin 1/2) has 6 N at 2.28 to 2.41 Å.", "n-type limit: 0.48 eV, counted from the conduction-band bottom into the gap. With the Fermi level there, the Si vacancy (4−) costs nothing. This is in the growth that favours n-type doping most, with chemical potentials, counted from the elements at 0 K, of 0.00 eV for Si and −2.24 eV for N, in equilibrium with elemental Si.", "In that growth, with the Fermi level at the conduction-band bottom, the formation energies, in the order in which the acceptors would pin it, are −1.93 eV for the Si vacancy (4−), −0.48 eV for interstitial N (3−), −0.05 eV for the N vacancy (3−), 0.14 eV for the N vacancy (4−, spin 1/2), 0.14 eV for the N vacancy (2−, spin 1/2), 0.44 eV for the Si vacancy (3−, spin 1/2), 4.02 eV for N on Si (5−), 3.27 eV for Si on N (4−, spin 1/2), 0.89 eV for the N vacancy (−), 2.97 eV for Si on N (3−), 7.48 eV for N on Si (7−), 2.17 eV for interstitial N (2−, spin 1/2), 4.42 eV for N on Si (4−, spin 1/2), 6.98 eV for N on Si (6−, spin 1/2), 2.84 eV for Si on N (2−, spin 1/2), 5.04 eV for N on Si (3−), 2.95 eV for Si on N (−), 6.74 eV for N on Si (2−, spin 1/2), 3.92 eV for interstitial N (−) and 9.43 eV for N on Si (−). Where a defect costs more at a greater charge, by these energies it never takes that charge with the Fermi level in the gap. Around the Si vacancy (4−), its 4 nearest N (at first 1.73 Å away) move about 0.15 Å outwards.", "HSE06 often falls short in a gap this wide. DD-RSH-CAM, a hybrid whose exact exchange follows the crystal's screening in r²SCAN, puts the band edges 6.9 eV apart, by our DFT code and without spin–orbit coupling. With its edges in place of HSE06's, the same defects would give a p-type limit of −0.33 eV and an n-type limit of 0.98 eV. In our tests on four oxides and nitrides, published n-type limits lay within about 0.2 eV of DD-RSH-CAM's, and three p-type ones between the two hybrids'.", "The N vacancy (3+), the N vacancy (2+), N on Si (3+), N on Si (2+), Si on N (7+) and Si on N (6+) are left out, since each doesn't hold that charge here, and takes electrons from the valence band or from distant atoms. Whether a defect holds a charge was tested only in PBEsol or r²SCAN, so a state that is left out might be held with the Fermi level between r²SCAN's band edge and HSE06's. The p-type limit lies beyond r²SCAN's own band edge, so such a state could pin the Fermi level sooner. Far inside a band, a charge state that wasn't calculated can form first. So may one that the defect doesn't hold at the band's edge. Such a limit can therefore be too hopeful, by up to about 1 eV.", "A self-trapped hole in the perfect crystal, which isn't counted here, costs nothing with the Fermi level 0.16 eV above the valence-band top, so by this method it pins the Fermi level there first.", "A separate study of interstitial Si found a state at a charge of +4 that isn't counted here. In the same growth it would put the p-type limit at −0.74 eV, so the one that is given may be too hopeful."]}, "run_times": {"this_property": ["Our DFT code, r²SCAN single point (14 atoms, 72 k-points): 5 s on 4 vCPUs (AMD EPYC).", "Our DFT code, HSE06 single point with band energies (14 atoms, 63 k-points, bands at 6 k-points): 34 s on 16 vCPUs (AMD EPYC).", "Our DFT code, r²SCAN single point with band energies (14 atoms, 160 k-points, bands at 4 k-points): 6 s on 4 vCPUs (AMD EPYC).", "Our DFT code, r²SCAN DFPT Γ-point phonons, permittivity and Born charges with their ground state (14 atoms, 72 k-points, 72-point k-mesh for the density and further k-points of its own for the field's response): 18 s on 16 vCPUs (AMD EPYC).", "pydefect, finite-size charge corrections, 129 runs: 2 to 3 s each on 4 vCPUs, summing to 4.5 min.", "Our DFT code, r²SCAN DFPT permittivity and Born charges with their ground state (14 atoms, 72 k-points, 72-point k-mesh for the density and further k-points of its own for the field's response): 6 s on 16 vCPUs (Intel Xeon).", "Our DFT code, RPA@r²SCAN dielectric matrix at one q-point with its ground state (14 atoms, 3 k-points, 1,307 empty bands, 150 eV screening cutoff): 10 s on 16 vCPUs (AMD EPYC).", "Our DFT code, DD-RSH-CAM single point (14 atoms, 63 k-points): 14 s on 16 vCPUs (AMD EPYC).", "Our DFT code, DD-RSH-CAM's screened stand-in single point with band energies (14 atoms, 63 k-points, bands at 6 k-points): 41 s on 16 vCPUs (AMD EPYC).", "Its runs, timed or not, include those on the perfect crystal, and any on an element, but not those behind its hull of competing phases."]}}